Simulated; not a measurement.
{"formula": "Pt7InBi2P2", "space_group": "I4/mmm", "property": "Bader charges", "method": {"name": "r²SCAN, with Bader's analysis of the density", "program": "our DFT code", "known_error": "In our tests on over 100 crystals, our DFT code's and VASP's mean charges of an element differed by 0.01 e in the median, and by about 0.3 e at most, in perchlorates, where our DFT code's match a calculation with all the electrons."}, "notes": ["Sites are numbered by element in the order of the structure's list, and are given only where an element's atoms differ by 0.05 e or more.", "A Bader charge is not an oxidation state: in a salt it's usually smaller, and in an alloy it also counts how the atoms share the space.", "Our own script averages the atoms' charges, and gives any maximum of the density on a bond between two like atoms of a non-metal or metalloid to those atoms.", "Electrons between the atoms, as in an electride, count as an atom's unless the density has a maximum there.", "The values leave out spin–orbit coupling."], "structure": {"cell": {"a": 3.951, "c": 29.455}, "sites": [["Pt", "2a", 0, 0, 0], ["Pt", "4e", 0, 0, 0.1936], ["Pt", "8g", 0, 0.5, 0.0725], ["In", "2b", 0, 0, 0.5], ["Bi", "4e", 0, 0, 0.2899], ["P", "4e", 0, 0, 0.1158]], "relaxed_in": "r²SCAN", "starting_structure": "a calculated one from the Alexandria database"}, "values": {"mean_charges_e": {"Pt": -0.44, "In": 1.13, "Bi": 0.68, "P": 0.3}, "charges_of_unlike_sites_e": {"Pt1": -0.54, "Pt2": -0.7, "Pt3": -0.29}, "mean_basin_volumes_Å3": {"Pt": 19.9, "In": 13.1, "Bi": 23.8, "P": 14.9}}, "ground_state": {"method": "r²SCAN", "program": "our DFT code", "energy_above_hull_meV_per_atom": 0, "magnetic_order": "none"}, "run_times": {"this_property": ["Our DFT code, r²SCAN single point with Bader charges (12 atoms, 400 k-points): 39 s on 4 vCPUs (AMD EPYC)."]}}